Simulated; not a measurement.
{"formula": "K4HgBi2", "space_group": "R-3m", "property": "spin–orbit splittings at the band edges", "method": {"name": "r²SCAN with spin–orbit coupling", "program": "dft", "known_error": "In our tests on 11 semiconductors with no atom heavier than tellurium, r²SCAN's split-off energies were typically 5% under the measured ones (in Carrier and Wei, arXiv:cond-mat/0403409), while its gaps are usually too narrow, and its spin splittings have had only one test against measurement (Sakano et al., arXiv:1205.3005)."}, "notes": ["The bands, and so the gap, were made self-consistent with spin–orbit coupling, with no atom moved.", "The crystal has an inversion, which with time reversal keeps every level twofold, so no band's spins are split.", "The remaining notes are on the crystal's structure and ground state.", "The ground state's two gaps alone don't show whether spin–orbit coupling has inverted the bands.", "Without spin–orbit coupling, the gap in r²SCAN+rVV10 of a compound of Pb, Bi or Po can be far wider than the real one, as it is in PbTe and Bi₂Te₃.", "With spin–orbit coupling a gap in r²SCAN+rVV10 is usually too narrow, unless the bands are inverted, so it needn't be nearer the real one than the gap without."], "caution": "Some of these results are doubtful; see the notes after them.", "values": {"r²SCAN_gap_without_the_coupling_eV": 0.8, "r²SCAN_gap_with_the_coupling_eV": 0.4, "valence_top_at": "Γ", "conduction_bottom_at": "Γ", "valence_spin_splitting_meV": 0, "valence_spin_splitting_coefficient_α_eV_Å": 0, "conduction_spin_splitting_meV": 0, "conduction_spin_splitting_coefficient_α_eV_Å": 0}, "structure": {"cell": {"a": 6.038, "c": 30.16}, "sites": [["K", "6c", 0, 0, 0.2081], ["K", "6c", 0, 0, 0.3833], ["Hg", "3a", 0, 0, 0], ["Bi", "6c", 0, 0, 0.0907]], "relaxed_in": "r²SCAN+rVV10", "starting_structure": "a calculated one from the Open Quantum Materials Database"}, "ground_state": {"method": "r²SCAN+rVV10", "program": "dft", "energy_above_hull_meV_per_atom": 14, "magnetic_order": "none"}, "notes_on_the_results": {"notes": ["In so narrow a gap the coupling may have inverted the bands, which this calculation doesn't check.", "Without the coupling, neither edge is a threefold level that lies clear of the other bands, so no split-off energy is given.", "The remaining notes are on the crystal's structure and ground state.", "The crystal lies 14 meV per atom above another structure of this formula, one built by analogy with a form of K₄ZnBi₂, in space group C222_1."]}, "run_times": {"this_property": ["r²SCAN single point, 2 runs (7 atoms): 8 s (108 k-points) and 15 s (32 k-points) on 4 vCPUs (Intel Xeon).", "r²SCAN single point with band energies, 2 runs (7 atoms, 75 k-points): 27 s (bands at 22 k-points) and 36 s (bands at 48 k-points) on 4 vCPUs (Intel Xeon).", "r²SCAN+SOC single point with band energies (7 atoms, 49 k-points, with a search for the band edges over many further k-points): 14 s on 16 vCPUs (Intel Xeon).", "Together these used 9.5 vCPU-minutes."]}}